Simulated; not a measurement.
{"formula": "La2MgN", "space_group": "R3m", "property": "electric field gradients and quadrupole couplings", "method": {"name": "r²SCAN+rVV10", "program": "dft", "known_error": "These runs use the DFT code's usual PAW data, as the ground state did."}, "notes": ["The gradients are for atoms at rest. Vzz is the tensor's principal value of largest size. A coupling is the size of eQVzz/h, for the isotope's tabulated quadrupole moment Q (Stone, IAEA, INDC(NDS)-0833, 2021). A site's number counts its element's sites in the structure's order.", "The gradients are those of the magnetic state, whose order, uneven filling of the orbitals or slight distortion can give a site a gradient or an asymmetry that the structure's symmetry forbids. Where it makes a site's atoms differ, the largest is given. An NQR line leaves out the hyperfine field of that order, which would split it.", "The remaining notes are on the crystal's structure and ground state.", "r²SCAN+rVV10 can give a metal moments that are too large, or that the real one lacks, and can choose the wrong order."], "caution": "Some of these results are doubtful; see the notes after them.", "values": {"sites": {"La1": {"Vzz_1e21_V_per_m2": -4.98, "asymmetry": 0.0, "isotope": "139La", "quadrupole_coupling_size_MHz": 24.8, "highest_NQR_line_MHz": 5.32}, "La2": {"Vzz_1e21_V_per_m2": -10.6, "asymmetry": 0.0, "isotope": "139La", "quadrupole_coupling_size_MHz": 52.8, "highest_NQR_line_MHz": 11.3}, "Mg": {"Vzz_1e21_V_per_m2": -1.04, "asymmetry": 0.0, "isotope": "25Mg", "quadrupole_coupling_size_MHz": 5.02, "highest_NQR_line_MHz": 1.51}, "N": {"Vzz_1e21_V_per_m2": 0.27, "asymmetry": 0.0, "Vzz_axis": "along c", "isotope": "14N", "quadrupole_coupling_size_MHz": 0.131, "highest_NQR_line_MHz": 0.098}}}, "structure": {"cell": {"a": 3.665, "c": 26.881}, "sites": [["La", "3a", 0, 0, 0], ["La", "3a", 0, 0, 0.2266], ["Mg", "3a", 0, 0, 0.4469], ["N", "3a", 0, 0, 0.6146]], "relaxed_in": "r²SCAN+rVV10", "starting_structure": "a calculated one from the Alexandria database"}, "ground_state": {"method": "r²SCAN+rVV10", "program": "dft", "energy_above_hull_meV_per_atom": 103, "magnetic_order": "ferromagnetic", "kind_of_order_is_decided_in_this_method": false}, "notes_on_the_results": {"notes": ["By Löwdin's projections in the DFT code, N's p orbital along the axis of Vzz holds 1.34 electrons, and the two across it 1.35 each on average. These counts move charge from anions to cations, so they compare only between sites with like neighbours, and to about 0.03 electron. In our tests an imbalance of under 0.2 electron followed the gradient poorly.", "At La1, La2 and Mg, a coarser mesh of k-points may change the gradient by up to a quarter, or by 0.04 × 10²¹ V/m² where it is small.", "The remaining notes are on the crystal's structure and ground state.", "The magnetic order is undecided, since no order with opposed spins was tried."]}, "run_times": {"this_property": ["r²SCAN+rVV10 single point with electric field gradients (4 atoms, 11,664 k-points, spin-polarised): 1.9 min on 16 vCPUs (AMD EPYC).", "r²SCAN+rVV10 single point with electric field gradients on a coarser k-mesh as a check (4 atoms, 4,624 k-points, spin-polarised): 7.5 min on 4 vCPUs (Intel Xeon).", "r²SCAN+rVV10 single point, 2 runs (4 atoms, 2,700 k-points, spin-polarised): 33 s to 2.6 min each on 16 vCPUs.", "Together these used 1.8 vCPU-hours."]}}